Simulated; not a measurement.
{"title": "On bare wurtzite ZnO(10-10), COF₂ hands one F to one Zn atom, while the rest of it bonds to an O atom", "sort": "barrier of a ligand's transfer to an oxide", "process": "A model of a step in thermal atomic layer etching. Materials and reagents are varied systematically, so this pair needn't be a known or workable etch.", "equation": "O* + COF₂ → O–COF* + F*", "notation": "A star marks what is bound to the surface. Each gas is the one written molecule, though some would condense or form dimers, as those of Al and Ga do strongly.", "surface": "bare wurtzite ZnO(10-10). The reacting atom is one of the top Zn atoms, chosen for its low coordination. It starts with 3 O as neighbours. Only paths that hand the ligand to that atom were searched.", "series": [{"series": "On oxides, COF₂ hands one F to a metal atom, while the rest of it bonds to an O atom", "what_changes": "the surface", "here": "bare wurtzite ZnO(10-10)"}, {"series": "On bare wurtzite ZnO(10-10), a reagent hands one F to one Zn atom, while the rest of it bonds to an O atom", "what_changes": "the reagent", "here": "COF₂"}], "method": {"slab": "The slab was cut from the bulk crystal, with 4 bilayers, of which the lowest 2 are held. Its back is bare and relaxed. For this record DFT relaxed all but the 64 held atoms of the slab's 128 (Zn₆₄O₆₄), in a periodic cell of 12.23 by 12.23 Å at 116° (1.34 nm²) that is 25 Å high.", "dft": "Plane-wave PAW DFT, with a cutoff of 570 eV (around which the plane waves fade out), the Γ point alone, Gaussian smearing of 0.02 eV and a dipole correction. Each gas is one molecule in a box, at the same cutoff. Structures were converged on r²SCAN+rVV10's own forces, to 0.03 eV/Å unless a doubt says otherwise, by our optimiser, in which a learned potential only chooses the next point. Each energy is then a single point with a search for lower electronic states, magnetic ones included. The values in HSE06-D3(BJ), rev-vdW-DF2, RPBE and ωB97M-V are such single points on r²SCAN+rVV10's structures, and not those methods' own minima or saddles. RPBE has no dispersion term, so can put a state that dispersion binds, as it does a large adsorbed molecule, far too high.", "search": "Paths were searched with the potential PET-MAD (PET-MAD-S 1.6, learned from r²SCAN without spin), with D3(BJ) added. From 16 choices of reacting atoms it relaxed 209 poses with the bonds half made, tried to climb from 32 of them to saddles, and drove the bonds from 20 other starts, and found 29 paths, repeats included. The choices were of these sorts: C goes to a bridging O of the same Zn atom; C goes to a bridging O that isn't bonded to that Zn atom. 4 of the lowest paths were then tried in DFT. The record gives one that runs downhill from the gas if there is one, and otherwise the lowest, preferring those without side reactions. Each saddle has a negative curvature in DFT, and was followed down on both sides. A lower path, or another reaction altogether, may exist. The chosen path began with the reagent's centre already on the anion, so DFT also sought the way there, by drawing that bond apart.", "zero_point_terms": "They are harmonic, from the vibrations of 10 atoms at and around the reacting bonds, with all the others held.", "warnings": "The optimiser's points go through the program's interface for dynamics, which can warn of a trajectory's energy whenever the search jumps to an unrelated structure. A real change of electronic state at a given structure shows against its single point, and is then listed as a doubt."}, "known_errors": ["This sort of step hasn't been checked against measurements on surfaces.", "A search with twice the effort and another seed led DFT to a highest saddle or a product over 0.1 eV lower in 8 of 28 repeated cases (by up to 1.19 eV), and to another sort of outcome in 3. On bare oxides alone, it found a lower one in 4 of 7. A finer k-mesh changed 14 cases' energies by 0.003 eV on average (0.4% of their mean size), and by at most 0.01.", "Molecules and crystals passed our check of the changes between like cases, against measured or tabulated enthalpies, which include the vibrations that these energies lack. r²SCAN+rVV10's mean errors, with their shares of the enthalpies' mean size, were 0.17 eV (5%) for 19 sublimations of halides, 0.10 eV (9%) for 13 gaseous dimers and adducts, 0.31 eV (33%) for 9 gas reactions that each exchange two to four F for Cl (half of it from InF₃ alone) and 0.33 eV (35%) for 4 reactions that form gaseous acetylacetonates. In the first two groups its values mostly lie above the enthalpies. On r²SCAN+rVV10's structures the four shares were 4, 8, 50 and 52% in HSE06-D3(BJ); 11, 10, 39 and 46% in rev-vdW-DF2; 43, 42, 41 and 53% in RPBE; 4, 5, 35 and 24% in ωB97M-V.", "Energies are electronic ones, extrapolated to no smearing, with no zero-point, thermal or entropy terms and no spin–orbit coupling. They hold for this slab and coverage, and the slab's size wasn't varied for this case.", "Products in which the halogen has also taken the site of one of the surface's O weren't sought, so the series leave out the few that turned up. "], "reacting_bonds": {"site_and_mechanism": "C goes to a bridging O of the same Zn atom", "bonds_to_form": ["F132–Zn115", "C129–O123"], "bonds_to_break": ["C129–F132"], "bonds_free_to_break_or_stay": ["O123–Zn115"]}, "outcome": "One saddle was found on the path.", "values": [{"quantity": "barrier", "definition": "The energy of the saddle less that of the path's start.", "eV": {"r²SCAN+rVV10": 0.14, "HSE06-D3(BJ)": 0.25, "rev-vdW-DF2": 0.15, "RPBE": 0.2, "ωB97M-V": 0.18}, "agreement": "The slab's 4 methods with dispersion span 0.11 eV, or 79% of r²SCAN+rVV10's value.", "zero_point_term_to_add_eV": {"r²SCAN+rVV10": -0.02}}, {"quantity": "saddle's energy from the gas", "definition": "The energy of the saddle less that of the reactants apart. It's negative where the saddle lies below the gas's level.", "eV": {"r²SCAN+rVV10": -1.35, "HSE06-D3(BJ)": -1.16, "rev-vdW-DF2": -1.03, "RPBE": -0.25, "ωB97M-V": -1.35}, "agreement": "The slab's 4 methods with dispersion agree on the sign, and span 0.32 eV, or 24% of r²SCAN+rVV10's value. RPBE, without dispersion, has the same sign as r²SCAN+rVV10.", "zero_point_term_to_add_eV": {"r²SCAN+rVV10": 0.02}}, {"quantity": "reverse barrier", "definition": "The energy of the saddle less that of the path's end.", "eV": {"r²SCAN+rVV10": 1.05, "HSE06-D3(BJ)": 1.09, "rev-vdW-DF2": 1.07, "RPBE": 1.34, "ωB97M-V": 1.11}, "agreement": "The slab's 4 methods with dispersion span 0.06 eV, or 6% of r²SCAN+rVV10's value.", "zero_point_term_to_add_eV": {"r²SCAN+rVV10": -0.01}}, {"quantity": "adsorption energy", "definition": "The energy of the path's start less that of the reactants apart. It's negative where the gas binds. That state is a chemically bound adduct, with C129–O123 formed. Only places near the reacting sites were searched.", "eV": {"r²SCAN+rVV10": -1.49, "HSE06-D3(BJ)": -1.41, "rev-vdW-DF2": -1.19, "RPBE": -0.45, "ωB97M-V": -1.53}, "agreement": "The slab's 4 methods with dispersion agree on the sign, and span 0.34 eV, or 23% of r²SCAN+rVV10's value. RPBE, without dispersion, has the same sign as r²SCAN+rVV10.", "zero_point_term_to_add_eV": {"r²SCAN+rVV10": 0.04}}, {"quantity": "reaction energy", "definition": "The energy of the path's end less that of the reactants apart. It's negative where the step releases energy. The product is the minimum in which this path ends, and may not be the lowest.", "eV": {"r²SCAN+rVV10": -2.39, "HSE06-D3(BJ)": -2.25, "rev-vdW-DF2": -2.1, "RPBE": -1.58, "ωB97M-V": -2.46}, "agreement": "The slab's 4 methods with dispersion agree on the sign, and span 0.36 eV, or 15% of r²SCAN+rVV10's value. RPBE, without dispersion, has the same sign as r²SCAN+rVV10.", "zero_point_term_to_add_eV": {"r²SCAN+rVV10": 0.03}}], "rate_constants": {"about": "log₁₀ of rates in s⁻¹ over one saddle at one site, by harmonic transition-state theory. Each takes its method's energies, and r²SCAN+rVV10's quantum vibrations of the atoms that the zero-point terms cover, with those under 50 cm⁻¹ raised to that. The spread is that of the methods with dispersion. It isn't the whole error, since tunnelling, other paths, anharmonic motion and the other atoms' entropy are left out. None is given where a barrier is too low for the theory, or from a molecule that the method binds by under 3kT. They haven't been checked against measurements, and aren't rates of growth or etching.", "tables": [{"of": "From the path's start over the saddle. The molecule can desorb instead, so this doesn't rank gases by how readily they react.", "rates": [{"celsius": 150, "log10_per_second": {"r²SCAN+rVV10": 10.9, "HSE06-D3(BJ)": 9.6, "rev-vdW-DF2": 10.8, "RPBE": 10.2, "ωB97M-V": 10.4}, "spread_in_decades": 1.3}, {"celsius": 250, "log10_per_second": {"r²SCAN+rVV10": 11.2, "HSE06-D3(BJ)": 10.2, "rev-vdW-DF2": 11.1, "RPBE": 10.6, "ωB97M-V": 10.8}, "spread_in_decades": 1.0}, {"celsius": 350, "log10_per_second": {"r²SCAN+rVV10": 11.5, "HSE06-D3(BJ)": 10.6, "rev-vdW-DF2": 11.3, "RPBE": 10.9, "ωB97M-V": 11.1}, "spread_in_decades": 0.9}]}, {"of": "Backwards from the path's end over the saddle.", "rates": [{"celsius": 150, "log10_per_second": {"r²SCAN+rVV10": -0.5, "HSE06-D3(BJ)": -1.0, "rev-vdW-DF2": -0.7, "RPBE": -3.9, "ωB97M-V": -1.2}, "spread_in_decades": 0.7}, {"celsius": 250, "log10_per_second": {"r²SCAN+rVV10": 1.8, "HSE06-D3(BJ)": 1.4, "rev-vdW-DF2": 1.6, "RPBE": -0.9, "ωB97M-V": 1.2}, "spread_in_decades": 0.6}, {"celsius": 350, "log10_per_second": {"r²SCAN+rVV10": 3.4, "HSE06-D3(BJ)": 3.1, "rev-vdW-DF2": 3.3, "RPBE": 1.1, "ωB97M-V": 2.9}, "spread_in_decades": 0.5}]}]}, "notes": ["A separate search over sites and conformers found no product of this equation alone that lies more than 0.05 eV below this path's.", "The bond C129–O123 is already made at the path's start, so the reagent is chemically bound there. Any barrier on the way into that adduct is unknown."], "states": {"about": "All of these are r²SCAN+rVV10's, unless a key names another method. An atom's number is its place in the cell, and a bonded neighbour is any atom within about 1.3 times the sum of the covalent radii, which at a saddle can be a mere contact. Energies count from the surface before the step, with any arriving gas far away. An imaginary wavenumber is from DFT's curvature along a direction that the optimiser's model gave, so its size is a lower limit. Stiff vibrations are the harmonic ones above 1300 cm⁻¹, of the atoms around the reacting bonds alone. A slab's gap and edges are those of the whole thin slab at its k-points, surface states and underside included, so they aren't the material's own. Where a molecule has no bound empty level, its LUMO is a state of its box. The dipole is the whole cell's, and is positive where its positive end is on top.", "in_order": [{"state": "the surface before the step", "is": "a minimum", "lengths_Å": {"O123–Zn115": 1.84}, "bonded_neighbours_Å": {"Zn115": "O123 1.84, O107 1.91, O110 1.91", "O123": "Zn115 1.84, Zn99 1.91, Zn102 1.91"}, "bader_charges_e": {"Zn115": 1.25, "O123": -1.24}, "gap_eV": {"r²SCAN+rVV10": 1.26, "HSE06-D3(BJ)": 2.55}, "band_edges_from_the_vacuum_eV": {"r²SCAN+rVV10": {"highest_filled": -5.9, "lowest_empty": -4.64}, "HSE06-D3(BJ)": {"highest_filled": -6.71, "lowest_empty": -4.16}}, "dipole_e_Å": -0.02}, {"state": "the arriving gas", "is": "a molecule of COF₂", "lengths_Å": {"C129–F132": 1.32}, "stiff_vibrations_per_cm": [1958], "bonded_neighbours_Å": {"C129": "O130 1.17, F132 1.32, F131 1.32", "F132": "C129 1.32"}, "bader_charges_e": {"C129": 2.49, "F132": -0.65}, "homo_lumo_gap_eV": {"r²SCAN+rVV10": 7.52, "HSE06-D3(BJ)": 9.08}}, {"state": "the adsorbed complex", "is": "a minimum off the path, the lowest that was found with the gas whole (but for the path's own adduct), which may lie at another site", "energy_eV": -0.5, "lengths_Å": {"C129–F132": 1.31, "F131–Zn115": 2.59, "C129–O128": 2.37}}, {"state": "the path's start", "is": "a minimum", "energy_eV": -1.49, "lengths_Å": {"F132–Zn115": 2.96, "C129–O123": 1.45, "C129–F132": 1.39, "O123–Zn115": 1.95}, "stiff_vibrations_per_cm": [1393], "bonded_neighbours_Å": {"Zn115": "O107 1.87, O110 1.88, O123 1.95", "O123": "C129 1.45, Zn115 1.95, Zn102 2.07, Zn99 2.07", "C129": "O130 1.27, O123 1.45, F131 1.38, F132 1.39", "F132": "C129 1.39"}, "bader_charges_e": {"Zn115": 1.3, "O123": -1.18, "C129": 2.36, "F132": -0.67, "sum over the atoms from the gas": -0.27}, "gap_eV": {"r²SCAN+rVV10": 1.29, "HSE06-D3(BJ)": 2.58}, "dipole_e_Å": -0.39, "other_bonds_since_the_reactants": "Zn114–O130 formed"}, {"state": "the saddle", "is": "a saddle", "energy_eV": -1.35, "lengths_Å": {"F132–Zn115": 2.1, "C129–O123": 1.37, "C129–F132": 1.64, "O123–Zn115": 2.04}, "angles_deg": {"C129–F132–Zn115": 90, "O123–Zn115–F132": 66, "F132–C129–O123": 96, "Zn115–O123–C129": 102}, "imaginary_wavenumber_per_cm": 151, "stiff_vibrations_per_cm": [1500], "bonded_neighbours_Å": {"Zn115": "O107 1.90, O110 1.92, O123 2.04, F132 2.10", "O123": "C129 1.37, Zn102 2.03, Zn115 2.04, Zn99 2.09", "C129": "O130 1.25, O123 1.37, F131 1.36, F132 1.64", "F132": "C129 1.64, Zn115 2.10"}, "bader_charges_e": {"Zn115": 1.35, "O123": -1.24, "C129": 2.32, "F132": -0.63, "sum over the atoms from the gas": -0.26}, "gap_eV": {"r²SCAN+rVV10": 1.3, "HSE06-D3(BJ)": 2.59}, "dipole_e_Å": -0.32, "other_bonds_since_the_reactants": "Zn114–O130 formed"}, {"state": "the path's end", "is": "a minimum", "energy_eV": -2.39, "lengths_Å": {"F132–Zn115": 1.91, "C129–O123": 1.29, "C129–F132": 3.25, "O123–Zn115": 2.28}, "stiff_vibrations_per_cm": [1333, 1696], "bonded_neighbours_Å": {"Zn115": "F132 1.91, O110 1.92, O107 1.94, O123 2.28", "O123": "C129 1.29, Zn102 2.20, Zn99 2.22, Zn115 2.28", "C129": "O130 1.22, O123 1.29, F131 1.32", "F132": "Zn115 1.91, Zn116 2.08"}, "bader_charges_e": {"Zn115": 1.36, "O123": -1.29, "C129": 2.43, "F132": -0.75, "sum over the atoms from the gas": -0.22}, "gap_eV": {"r²SCAN+rVV10": 1.29, "HSE06-D3(BJ)": 2.59}, "dipole_e_Å": -0.24, "other_bonds_since_the_reactants": "Zn114–O130 and Zn116–F132 formed"}]}, "structures": {"about": "Positions in Å of the reacting groups and the atoms that hold them, with the vacuum along +z. The minima and saddles are r²SCAN+rVV10's. The slab is periodic in its plane, so two bonded atoms may be printed a cell apart.", "the path's start": "Zn99 -0.91 8.30 14.39; Zn102 -2.77 5.35 14.39; O107 -3.75 9.92 14.38; O110 -5.45 7.18 14.38; Zn114 0.30 5.54 15.41; Zn115 -4.00 8.19 15.03; Zn116 -2.24 10.94 15.01; O123 -2.37 7.16 15.31; C129 -1.93 6.92 16.67; O130 -0.76 6.43 16.78; F131 -2.93 6.16 17.24; F132 -2.09 8.16 17.29", "the saddle": "Zn99 -0.91 8.32 14.35; Zn102 -2.82 5.23 14.28; O107 -3.74 9.92 14.39; O110 -5.39 7.22 14.44; Zn114 0.28 5.60 15.38; Zn115 -3.99 8.25 15.27; Zn116 -2.25 10.95 15.01; O123 -2.37 7.03 15.11; C129 -2.02 6.87 16.43; O130 -0.81 6.75 16.72; F131 -2.88 6.01 17.05; F132 -2.74 8.24 16.95", "the path's end": "Zn99 -0.91 8.38 14.31; Zn102 -2.81 5.31 14.30; O107 -3.78 9.95 14.16; O110 -5.38 7.24 14.49; Zn114 0.36 5.48 15.26; Zn115 -4.23 8.49 15.37; Zn116 -2.42 10.78 15.32; O123 -2.38 7.15 15.42; C129 -1.91 6.75 16.55; O130 -0.85 6.20 16.78; F131 -2.73 6.96 17.57; F132 -3.45 9.61 16.70"}, "doubts": ["Some of these results are doubtful; see the notes after them."], "notes_on_the_results": {"doubts": ["The scan of the way into the adduct rose to about the highest given state's energy or above, and the way in from beyond its end wasn't calculated. So a higher saddle further out isn't ruled out."]}, "run_times": ["search for a molecule's low forms with the learned potential OrbMol-v2 (4 atoms): 11 s on 8 vCPUs (AMD EPYC).", "search for the step's paths with the learned potential PET-MAD and D3(BJ) (132 atoms): 2,535 s on 16 vCPUs (AMD EPYC).", "r²SCAN+rVV10 relaxation, with the learned potential PET-MAD choosing the steps, 6 runs (128 to 132 atoms): 31 to 122 s each on 16 vCPUs (AMD EPYC, Intel Xeon).", "r²SCAN+rVV10 single point, with a search for lower electronic states, 9 runs (128 to 132 atoms): 55 to 203 s each on 16 vCPUs (AMD EPYC, Intel Xeon).", "r²SCAN+rVV10 relaxation of a molecule in the DFT code, with the learned potential PET-MAD choosing the steps (4 atoms): 28 s on 8 vCPUs (Intel Xeon).", "r²SCAN+rVV10 single point of a molecule in the DFT code, with a search for lower electronic states (4 atoms): 18 s on 8 vCPUs (AMD EPYC).", "r²SCAN+rVV10 search for saddles and their ends in the DFT code, with the learned potential PET-MAD choosing the steps, 2 runs (132 atoms): 801 to 2,580 s each on 16 vCPUs (AMD EPYC, Intel Xeon).", "search for the lowest product with the learned potential PET-MAD and D3(BJ) (132 atoms): 421 s on 16 vCPUs (AMD EPYC).", "rev-vdW-DF2 single point of a molecule in the DFT code, with a search for lower electronic states (4 atoms): 18 s on 8 vCPUs (Intel Xeon).", "RPBE single point of a molecule in the DFT code, with a search for lower electronic states (4 atoms): 13 s on 8 vCPUs (AMD EPYC).", "HSE06-D3(BJ) single point of a molecule in the DFT code, with a search for lower electronic states (4 atoms): 25 s on 8 vCPUs (AMD EPYC).", "ωB97M-V single point of a molecule in the DFT code, with a search for lower electronic states (4 atoms): 54 s on 8 vCPUs (Intel Xeon).", "rev-vdW-DF2 single point, with a search for lower electronic states (128 atoms): 50 s on 16 vCPUs (AMD EPYC).", "RPBE single point, with a search for lower electronic states (128 atoms): 48 s on 16 vCPUs (AMD EPYC).", "HSE06-D3(BJ) single point, with a search for lower electronic states (128 atoms): 281 s on 16 vCPUs (AMD EPYC).", "ωB97M-V single point, with a search for lower electronic states (128 atoms): 1,165 s on 16 vCPUs (AMD EPYC).", "rev-vdW-DF2 single points on 3 structures in the DFT code, with a search for lower electronic states (132 atoms): 214 s on 16 vCPUs (Intel Xeon).", "RPBE single points on 3 structures in the DFT code, with a search for lower electronic states (132 atoms): 124 s on 16 vCPUs (AMD EPYC).", "HSE06-D3(BJ) single points on 3 structures in the DFT code, with a search for lower electronic states (132 atoms): 39 s on one H200.", "ωB97M-V single points on 3 structures in the DFT code, with a search for lower electronic states (132 atoms): 90 s on one H200.", "r²SCAN+rVV10 force constants by finite differences in the DFT code, 4 runs (128 to 132 atoms): 391 to 1,095 s each on 16 vCPUs (AMD EPYC, Intel Xeon).", "r²SCAN+rVV10 force constants by finite differences in the DFT code (4 atoms): 86 s on 8 vCPUs (Intel Xeon)."]}